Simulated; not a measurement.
{"formula": "Al4SbAs3", "space_group": "P-43m", "property": "point defect", "of": {"defect": "Sb on As's site"}, "method": {"name": "r²SCAN+rVV10 supercell at one k-point, searched from several starting structures in PBEsol, corrected for its size, and set against HSE06's band edges", "program": "VASP 6.6.1, with our DFT code for the band edges and the permittivity, and pydefect 0.10.1 for the correction", "known_error": "This sort of defect wasn't checked systematically, but donors' levels deeper than 0.1 eV were 0.4 eV from measured ones on average, and anion vacancies' 0.6 eV; formation energies were 0.5 eV off for Schottky and Frenkel pairs, nearly all in halides, and a like calculation of neutral oxygen vacancies was 0.8 eV off."}, "notes": ["Charges from +4 to −2 were calculated, in a supercell of 48 atoms whose images lie 10.0 Å apart. There, at one mean-value k-point, away from Γ, VASP relaxed 18 defect structures with PBEsol, and then, with r²SCAN+rVV10, the best at each charge that the defect held. A relaxation stops, often at its first step in the second functional, once it is predicted to gain under 4 meV more in the first or 8 meV in the second, and that gain is counted. One that runs out of steps may have up to 50 meV left. The size correction (after Kumagai and Oba) uses a static permittivity of 10.7.", "The remaining notes are on the crystal's structure and ground state.", "Without spin–orbit coupling, a narrow gap in r²SCAN+rVV10 of a compound of Sb, Te, Hg or Tl can be too wide as well as too narrow.", "With spin–orbit coupling a gap in r²SCAN+rVV10 is usually too narrow, so it needn't be nearer the real one than the gap without."], "caution": "Some of these results are doubtful; see the notes after them.", "values": {"host_band_gap_eV": 1.36, "stable_charges": [0], "transition_levels": [], "formation_energy_with_fermi_level_at_valence_band_top_eV": {"+1": 0.54, "0": 0.07}, "formation_energy_with_fermi_level_in_mid_gap_eV": 0.07, "growth_for_these_energies": {"favours_the_defect": "most", "chemical_potentials_from_elements_at_0_K_eV": {"Sb": -0.47, "As": -1.22}, "in_equilibrium_with": ["the phases into which the crystal would decompose, in its place", "solid AlSb from the Materials Project"]}}, "structure": {"cell": {"a": 5.79}, "sites": [["Al", "4e", 0.2591, 0.2591, 0.2591], ["Sb", "1a", 0, 0, 0], ["As", "3c", 0, 0.5, 0.5]], "relaxed_in": "r²SCAN+rVV10", "starting_structure": "an ordered model of a disordered alloy, made by putting other elements into a structure from the Materials Project or the Crystallography Open Database and relaxing it with the learned potential PET-OMat"}, "ground_state": {"method": "r²SCAN+rVV10", "program": "our DFT code", "energy_above_hull_meV_per_atom": 30, "magnetic_order": "none"}, "repeats": [{"of": "the study of a defect", "report": ["With r²SCAN+rVV10, our DFT code recomputed the charge states that are stable or nearly so, on VASP's structures, with its own PAW files and elemental energies. The conditions of growth, the permittivity and HSE06's shift of the band edges weren't recomputed. Our DFT code's orbitals weren't examined, so VASP's runs decide which states count, and which of them move with a band edge. VASP's values are in brackets. Counting from the valence-band top, it has no level in the gap. The defect's formation energy in mid-gap is 0.06 eV (0.07 eV).", "VASP finds no donor level, and the states that our DFT code repeated give none. VASP finds no acceptor level, and the states that our DFT code repeated give none."], "run_times": {"this_calculation": ["Our DFT code, r²SCAN+rVV10 single point, 2 runs (48 atoms, 1 k-point): 18 to 19 s each on 4 vCPUs (AMD EPYC).", "Our DFT code, r²SCAN+rVV10 single point with band energies, 2 runs (8 atoms, 5×5×5 k-mesh): 7 s (bands at 4 k-points) and 10 s (bands at 26 k-points) on 4 vCPUs (AMD EPYC).", "Together these used 3.6 vCPU-minutes."]}}], "notes_on_the_results": {"notes": ["Aligned by the mean electrostatic potential, HSE06's valence-band top lies 0.23 eV below r²SCAN+rVV10's, and its conduction-band bottom 0.08 eV above r²SCAN+rVV10's, whose gap is 1.05 eV with the supercell's settings. These values leave out spin–orbit coupling, which narrows the ground state's gap by 0.14 eV. Unless it is said below, a deep level stays put while those edges move, so its depth changes by that edge's shift.", "The defect is neutral at every Fermi level, with no level in the gap. No positive state was found to be stable in the gap (though the crossing (+1/0) lies only 0.46 eV inside the valence band).", "At a charge of 0, it has 4 Al at 2.63 Å, where As had 4 Al at 2.48 Å.", "These energies put the crystal 30 meV per atom above its competing phases of other formulas, so it is taken as level with them, which narrows the chemical potentials' range or fixes them.", "With the Fermi level at the valence-band top, the formation energy is 3.36 eV at a charge of +4 and 1.24 eV at +2. By these runs those charges are never stable, and in a larger cell the defect may not keep them.", "At a charge of +1, where it isn't stable, the last carriers may be the band's own, which only so small a cell holds near the defect. An electron that might trap itself beside it wasn't sought. Only the nearest neighbours are listed, so longer bonds may be left out."]}, "run_times": {"this_property": ["Our DFT code, r²SCAN single point, 2 runs (8 atoms): 7 s (54 k-points) and 8 s (256 k-points) on 4 vCPUs (AMD EPYC).", "Our DFT code, r²SCAN single point with band energies, 3 runs (8 atoms): from 5 s (54 k-points, bands at 2 k-points) to 8 s (54 k-points, bands at 19 k-points) on 4 vCPUs (AMD EPYC), summing to 19 s.", "Our DFT code, HSE06 single point with band energies (8 atoms, 5×5×5 k-mesh, bands at 1 k-point): 29 s on 16 vCPUs (AMD EPYC).", "Our DFT code, r²SCAN DFPT Γ-point phonons, permittivity and Born charges with their ground state (8 atoms, 108 k-points, 500-point k-mesh for the density and further k-points of its own for the field's response): 20 s on 16 vCPUs (AMD EPYC).", "pydefect, finite-size charge corrections, 24 runs: 2 to 4 s each on 4 vCPUs, summing to 58 s.", "Its runs, timed or not, include those on the perfect crystal, and any on an element, but not those behind its hull of competing phases."]}}